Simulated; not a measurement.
{"formula": "Li2PaUN4", "space_group": "I-4m2", "property": "orbital make-up of the electronic states", "method": {"name": "r²SCAN, with Löwdin's projections of the states", "program": "our DFT code", "known_error": "In our tests on 61 crystals, our DFT code and VASP agreed within 0.05 eV on a centre and 1 point on a share nine times in ten, but another choice of orbitals often changes a share by 10 to 60% of itself, and typically moves a centre by 0.1 eV, or by 0.3 for an early metal's d and 0.7 for a metal's p."}, "notes": ["Our DFT code projects the states on free atoms' orbitals, made orthogonal by Löwdin's method, and our own script averages over energy, so counts and shares are approximate.", "A shell's centre is the mean energy of the middle 80% of its filled states, over all its element's atoms, and its marks are the means around their 10% and 90% points. Its count includes its share of the bonds, so a formally empty shell has one too.", "What a shell has below the lowest energy that is counted, as in the 2s bands of N, O and F, is left out, so its count can be short.", "Energies are from the valence-band top, and states are counted down to −12 eV. A shell may have gaps between its marks, so its centre is a mean and needn't be a level. Weight in a distant band can pull a mark far out, and the centre too.", "In reality the 5f states of Pa and U are much changed by spin–orbit coupling and by correlation, which are left out, so their figures are only a rough guide.", "The shares of the highest filled and the lowest empty state are means over any states that are degenerate with them. Those within 0.3 eV can differ, since a flatter band nearby can outweigh that state.", "The rest of the states lies in shells that aren't named, such as most elements' outer s, or in no orbital, as between the atoms. Most metals' empty p shells aren't projected on, so their neighbours' counts and shares take in part of that weight.", "The d shells of Pa and U are wide enough to take in part of the neighbours' states, so their weight in the filled states can be too high.", "The remaining notes are on the crystal's structure and ground state.", "Few compounds of Pa have been made, so a missing competing phase is likelier than usual.", "A partly filled 5f shell has several states in r²SCAN, and a calculation can end in one that is up to 0.1 eV per atom above the lowest, with another gap and another ranking of the magnetic orders. In our tests against measurement, r²SCAN bound U₂N₃ too strongly, by 0.12 to 0.15 eV per atom, though it had UN's formation energy right.", "The ground state's moments on uranium are the spins alone, without the orbital moments that spin–orbit coupling brings. The real moments on uranium, and their order, may be quite different, or they may vanish.", "r²SCAN puts the filled 5f levels of uranium too high and the empty ones too low, so the real gap may be much wider than r²SCAN's.", "With spin–orbit coupling a gap in r²SCAN is usually too narrow, so it needn't be nearer the real one than the gap without.", "r²SCAN can choose the wrong magnetic order, or give one to a crystal that really has none."], "caution": "The crystal's structure or ground state is in some doubt; see the notes after the results.", "structure": {"cell": {"a": 4.4, "c": 11.259}, "sites": [["Li", "2a", 0, 0, 0], ["Li", "2c", 0, 0.5, 0.25], ["Pa", "2b", 0, 0, 0.5], ["U", "2d", 0, 0.5, 0.75], ["N", "4e", 0, 0, 0.2897], ["N", "4f", 0, 0.5, 0.5451]], "relaxed_in": "r²SCAN", "starting_structure": "a calculated one from the Alexandria database"}, "values": {"filled_shells": {"Pa 6d": {"electrons_per_atom": 2.0, "centre_eV": -4.18, "lower_mark_eV": -5.2, "upper_mark_eV": -2.6}, "Pa 5f": {"electrons_per_atom": 1.5, "centre_eV": -2.89, "lower_mark_eV": -4.3, "upper_mark_eV": -1.9}, "U 6d": {"electrons_per_atom": 1.9, "centre_eV": -4.12, "lower_mark_eV": -5.1, "upper_mark_eV": -2.6}, "U 5f": {"electrons_per_atom": 2.6, "centre_eV": -1.89, "lower_mark_eV": -3.8, "upper_mark_eV": -0.3}, "N 2p": {"electrons_per_atom": 3.9, "centre_eV": -3.4, "lower_mark_eV": -4.8, "upper_mark_eV": -2.1}}, "shares_within_0.3_eV_of_the_valence_band_top_percent": {"U 5f": 86, "N 2p": 11, "Pa 5f": 2, "the rest": 1}, "shares_within_0.3_eV_of_the_conduction_band_bottom_percent": {"U 5f": 59, "Pa 5f": 28, "Pa 6d": 4, "U 6d": 4, "N 2p": 3, "the rest": 2}, "shares_of_the_highest_filled_state_percent": {"U 5f": 79, "N 2p": 17, "Pa 5f": 2, "Pa 6d": 1, "the rest": 1}, "shares_of_the_lowest_empty_state_percent": {"U 5f": 66, "Pa 5f": 26, "Pa 6d": 4, "N 2p": 2, "U 6d": 1, "the rest": 2}, "other_spins_edge_below_the_valence_band_top_eV": 1.12, "other_spins_edge_above_the_conduction_band_bottom_eV": 0.37, "top_and_bottom_have_opposite_spins": false}, "ground_state": {"method": "r²SCAN", "program": "our DFT code", "energy_above_hull_meV_per_atom": 0, "magnetic_order": "ferromagnetic", "kind_of_order_is_decided_in_this_method": false}, "notes_on_the_results": {"notes": ["The remaining notes are on the crystal's structure and ground state.", "The magnetic order is undecided, since the lowest states are too close to rank with confidence.", "The gap depends on the order: in r²SCAN and on the same k-points, another state, with opposed spins and no net moment, has a gap that is 0.32 eV wider."]}, "run_times": {"this_property": ["Our DFT code, r²SCAN single point with density of states (8 atoms, 7×7×7 k-mesh, 14×14×14 k-mesh for the density of states, spin-polarised): 33 s on 16 vCPUs (Intel Xeon)."]}}